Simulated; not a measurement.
{"film": "amorphous Sn–Zn oxide (Sn:Zn = 1:2)", "defect": "one added H", "series": "Added H atoms in amorphous Sn–Zn oxide (Sn:Zn = 1:2), from site to site", "method": "Plane-wave PAW DFT in our DFT code, at the one k-point (¼, ¼, ¼) and at the film's own fixed lattice. r²SCAN found the structures, with the middle of a smooth cutoff at 330 eV in the searches and then at 540 eV. HSE06, DD-PBE0 and HISS are single points at those structures, at 510 eV. DD-PBE0 has 1/ε∞ = 0.269 of exact exchange, by the film's calculated ε∞, and HISS is a double range-separated hybrid. An even number of electrons was relaxed without spin, and then tested for a lower magnetic state in r²SCAN, but in the hybrids only at saddles with a narrow gap. \"HSE06, relaxed\" is no single point, but has each structure converged again in HSE06. At each charge DFT relaxed starting structures about the site, and for a full shell that stayed there a learned potential proposed more. The lowest form at the site was taken, which needn't be the lowest in the cell. Where hops were searched, it then settled, step by step, into any lower minimum that it reaches with its electrons kept, either over less than 0.2 eV or, if that minimum is no hop away, by a way no higher than its lowest hop. Values are for the settled form unless they say otherwise. H was searched throughout one sphere, of radius 3.5 Å about an O, so its forms lie at different places. At +1 it's a hydroxyl. At −1 it was searched as H⁻ on metal, and separately as a hydroxyl beside two electrons that metals trap within 4.2 Å of the H, and a level takes the lower of those in each method unless it says otherwise. That second search mostly began by drawing two metals together as the O between them made way, or by making room for a lone pair on any Sn, Sb or Ge. It had no learned potential, hops or settling, so how fast its form arises is unknown, and charge 0 wasn't started from it. A hop moves an O or H by over 1.5 Å to another site, or changes what an H is bonded to. It keeps any trapped electrons at every minimum and saddle on its way, and in r²SCAN has a barrier back of at least 0.15 eV. Its barrier is r²SCAN's highest saddle over the start, with no zero-point energy or correction for images. Where it has several, those within 0.1 eV of that one were tested too, and some lower ones, as where its prefactor is large. Its rate adds the waiting time over any of them that lengthens the wait by a quarter or more in some method. An untested one may still be the slowest. A rate is along that one way, and counts no time in any minimum but the start. A hop's end may fall further. A single hop may be undone, so these aren't the activation energies of diffusion. Climbing-image nudged elastic bands (NEBs) ran towards the likeliest neighbouring minima. A saddle was sought at each hump, and any that converged was relaxed down both sides, until saddles, or NEBs with no hump, joined the two ends, or a few rounds had run. The lowest hops found are given, with each sort of end in turn. Rates are from harmonic transition-state theory with quantum modes and no thermal expansion, times Skodje and Truhlar's tunnelling factor for a parabolic barrier. A prefactor is one saddle's rate divided by exp(−barrier/kT), so it includes the zero-point energy, which the barrier leaves out. Every method's rate has r²SCAN's prefactor, in which any other mode within 15 cm⁻¹ of zero counts as 15. The modes are the whole cell's, at the lower cutoff. Structures and charges are r²SCAN's. A metal counts as bonded to O and to H within 2.6 and 2.35 Å for Sn and 2.5 and 2.25 Å for Zn. A bond to O is broken or made if it passes that by 0.15 Å on both sides. Coordinates are in Å from the O, the vacant site, the H or the middle of two H.", "film's_making": "The film is modelled by 6 cubic and periodic cells of 154 atoms, with no surface and no hydrogen of their own. They're fully oxidised (Sn at +4, Zn at +2), so no cation dopes them, and they have no carriers. A learned potential cooled each from a melt, at 30 K/ps from 1,900 to 700 K, at no pressure. Its cations began mixed at random, and cells so small can't show whether they would separate. 1 more of this film's cells was dropped for beginning to crystallise. r²SCAN relaxed the cells to zero pressure, though a cube keeps a shear stress, mostly of 1 to 2 GPa, and aged them: it put a vacancy (neutral, and +2) or a proton at each O, or a hydride beside each metal atom, relaxed, undid that and relaxed again, and kept forms that were over 0.04 eV lower with no O–O or metal–metal bond. A wider search can still find lower ones. A sputtered or ALD film isn't made so, and its structure may differ.", "known_errors": "A random sample of defects was repeated, across some tens of amorphous oxides of In or Sn with various other cations. At the same structures, 55 r²SCAN barriers differed in VASP by 0.04 eV (root mean square; 5% of their mean). Against the RPA at the same structures, 227 barriers differed by 14% of their mean in r²SCAN, 8% in HSE06, 7% in DD-PBE0 and 18% in HISS (root mean squares). On average r²SCAN's were 7% lower, and HISS's 7% higher. The following tests are of the same methods in amorphous In–Ga–Zn oxides, and not in this film. At 34 sites r²SCAN's search was repeated with twice the effort and another seed. Of their 50 lowest barriers, 37 stayed within 0.05 eV. The rest moved by a median of 24%, and three several-fold, mostly as the defect began in another form. At the full cutoff and with opposite finite differences, 12 hops' r²SCAN prefactors moved by 0.08 of a decade (root mean square; 20%), but the harmonic approximation itself wasn't tested. Converged again in cells eight times as large, in r²SCAN at the lower cutoff, 61 barriers moved by 0.10 eV (root mean square; 12% of their mean), and most where the defect rearranges the film widely. Nine more had saddles whose filled level lay over r²SCAN's conduction edge or within 0.3 eV of it, and at least four of those ionised. Even with their electrons kept at the defect, the nine fell by 25% on average (17% in HSE06 at those structures), and two by over 75%. ", "lab_check": "Nothing that this method gives for defects in this film has been checked against measurements. Against six measured amorphous oxides with Sn or Mg, HSE06's gaps were on average 31% too narrow, and HISS's and DD-PBE0's 12 and 15% off (root mean squares). What follows is of the same method in oxides of In, Ga and Zn alone. We found no measurement of single hops in a film, or of H⁻'s, so only H⁺'s long-range diffusion was tested. For H⁺ in crystalline In₂O₃, HSE06's diffusivity at 450 °C was 6 times the measured one, within our bar of 30 times, but its activation energy was 44% (0.21 eV) too high, which misses our bar of 25%. In amorphous InGaZnO₄, HSE06's diffusivity (a geometric mean of eight cells) was off from four measured ones by a factor of 12 (from the logarithms' root mean square), within the bar of 30, being about 12 times too low at 100 °C and 19 times too high at 400. Its activation energy was 54% (0.44 eV) over the slope through those four, which misses the bar of 25%, and the other methods' were 46 to 68% over. The search was widened after the first comparison, in which HSE06 had a factor of 14 and 61%. The four are from one study, by way of a later paper's figure, of films rich in H whose ratio we took to be 1:1:1, and don't lie on one line: deuterium's slope up to 200 °C is 0.89 eV, and H's from 300 °C is 1.29. In crystalline ZnO, where we set no bar as measured slopes disagree, HSE06's diffusivity at 300 °C was about 85 times two measured ones, which traps may lower. Models of films' anneals and transistors' drift that were built on like calculations have missed their tests against measurements.", "cell": {"atoms": "Sn22 Zn44 O88", "side_Å": 12.36, "film's_density_g/cm³": 5.98}, "site": "cell 1, site 134, an O that was chosen at random, apart from its cell's others", "charges": [{"charge": "+1", "start": {"hydrogen_is": "a hydroxyl", "hydrogen": [{"nearest_O_Å": 0.97, "next_O_Å": 2.35, "between_those_O_Å": 2.8, "nearest_O's_metals": "Zn at 2.01 Å (5 O), Sn at 2.14 Å (6 O), Zn at 2.26 Å (5 O)", "Bader_charge_e": 0.58}]}, "search": "16 relaxations at neighbouring places, 29 NEBs and 37 saddles", "hops": [{"hop": "the proton moves to another O", "saddles_on_the_way": 2, "at_the_highest": "H turns on its O", "H_moves_Å": [2.91], "film's_change": {"furthest_move": "Zn by 0.99 Å", "move_over_0.5_Å": "1 Zn", "bonds_broken": "1 Zn–O", "bonds_made": "1 Zn–O"}, "saddle": {"its_unstable_mode_moves_most": "H", "hydrogen": [{"nearest_O_Å": 0.968, "next_O_Å": 2.18, "between_those_O_Å": 2.75, "nearest_O's_metals": "Zn at 2.03 Å (5 O), Sn at 2.05 Å (5 O)", "Bader_charge_e": 0.56}], "atoms_within_3.5_Å_of_the_moving_H_xyz": "H 0.00 0.00 0.00; O -0.16 -0.79 0.54; Zn 1.87 -0.81 0.59; O 1.77 1.17 0.50; Sn -2.17 -0.53 0.83; O -1.95 1.40 0.10; O 1.53 -0.96 -1.66; Zn 0.42 2.47 0.03; O -1.75 -0.62 -1.87; O -0.02 2.04 -1.85; Zn -0.12 -1.79 -2.17; Zn 1.47 0.93 -2.44; Sn -1.93 1.42 -1.99; O 0.05 2.09 2.76; O -2.18 -2.60 0.83; O -2.11 -0.09 2.79", "imaginary_wavenumber_cm⁻¹": 228}, "end": {"hydrogen_is": "a hydroxyl", "hydrogen": [{"nearest_O_Å": 0.995, "next_O_Å": 1.76, "between_those_O_Å": 2.71, "nearest_O's_metals": "Zn at 1.98 Å (4 O), Zn at 2.13 Å (5 O), Sn at 2.17 Å (6 O)", "Bader_charge_e": 0.62}]}, "end_over_the_start_eV": {"r²SCAN": 0.3, "HSE06": 0.28, "DD-PBE0": 0.29, "HISS": 0.29, "HSE06, relaxed": 0.28}, "barrier_eV": {"r²SCAN": 0.55, "HSE06": 0.51, "DD-PBE0": 0.5, "HISS": 0.44, "HSE06, relaxed": 0.5}, "barrier's_range_across_methods": {"eV": 0.11, "percent_of_their_mean": 21}, "repeats": [{"method": "Exact exchange with RPA correlation in our DFT code, on r²SCAN's orbitals, with a screening cutoff of 200 eV and at the same k-point and structures. The program warns of so coarse a mesh, but in one InGaZnO₄ cell a 2×2×2 one moved a level and two barriers by under 0.01 eV (about 1% of a barrier).", "barrier_eV": 0.54}], "zero-point_change_eV": 0.0, "other_saddles_that_slow_it": [{"over_r²SCAN's_highest_eV": {"r²SCAN": -0.15, "HSE06": -0.09, "DD-PBE0": -0.06, "HISS": 0.06}, "imaginary_wavenumber_cm⁻¹": 819, "zero-point_change_eV": -0.12, "prefactor_THz": {"100 °C": 70.0, "250 °C": 25.0, "400 °C": 14.0}}], "rates": {"100 °C": {"prefactor_THz": 5.2, "log10_of_the_rate_per_second": {"r²SCAN": 5.3, "HSE06": 5.9, "DD-PBE0": 6.0, "HISS": 6.5, "HSE06, relaxed": 5.9}, "range_in_decades": 1.3, "H's_rate_over_D's": 1.3}, "250 °C": {"prefactor_THz": 5.8, "log10_of_the_rate_per_second": {"r²SCAN": 7.5, "HSE06": 7.9, "DD-PBE0": 7.9, "HISS": 8.2, "HSE06, relaxed": 7.9}, "range_in_decades": 0.7, "H's_rate_over_D's": 1.3}, "400 °C": {"prefactor_THz": 6.1, "log10_of_the_rate_per_second": {"r²SCAN": 8.7, "HSE06": 8.9, "DD-PBE0": 9.0, "HISS": 9.1, "HSE06, relaxed": 9.0}, "range_in_decades": 0.5, "H's_rate_over_D's": 1.3}}, "notes": ["Its rates, and H's over D's (in r²SCAN), count the other saddle given too, while the barrier and the prefactor beside them are those of r²SCAN's highest alone. A height over it is from single points at both saddles, as the search left them, with spin tested only at a narrow gap. Relaxed HSE06 takes HSE06's."]}, {"hop": "the proton moves to another O", "saddles_on_the_way": 1, "H_moves_Å": [1.99], "film's_change": {"furthest_move": "Zn by 0.88 Å", "move_over_0.5_Å": "3 Zn and 3 O", "bonds_broken": "3 Zn–O", "bonds_made": "3 Zn–O"}, "saddle": {"its_unstable_mode_moves_most": "H", "hydrogen": [{"nearest_O_Å": 1.203, "next_O_Å": 1.27, "between_those_O_Å": 2.37, "nearest_O's_metals": "Zn at 1.86 Å (3 O), Zn at 2.10 Å (4 O), Sn at 2.29 Å (6 O)", "Bader_charge_e": 0.6}], "atoms_within_3.5_Å_of_the_moving_H_xyz": "H 0.00 0.00 0.00; O -0.99 0.35 0.60; O 0.49 -0.46 -1.08; Sn -1.47 -0.03 -1.61; Zn -0.89 -0.63 2.18; Zn 0.35 -2.52 -1.06; Zn -0.69 2.03 1.81; O 0.70 2.68 0.58; Zn 2.39 -0.21 -1.55; O -1.63 -2.06 -1.28; O -1.23 2.01 -1.94; O 2.87 0.73 1.10; O 1.05 -3.03 0.66; O 0.12 0.74 3.26; Zn 1.93 0.56 2.72; O 2.43 1.75 -1.58; Zn 0.81 2.80 -1.84", "imaginary_wavenumber_cm⁻¹": 1055}, "end": {"hydrogen_is": "a hydroxyl", "hydrogen": [{"nearest_O_Å": 0.992, "next_O_Å": 1.78, "between_those_O_Å": 2.75, "nearest_O's_metals": "Zn at 1.89 Å (3 O), Sn at 2.13 Å (6 O)", "Bader_charge_e": 0.62}]}, "end_over_the_start_eV": {"r²SCAN": 0.11, "HSE06": 0.02, "DD-PBE0": 0.01, "HISS": -0.04, "HSE06, relaxed": 0.02}, "barrier_eV": {"r²SCAN": 0.62, "HSE06": 0.6, "DD-PBE0": 0.61, "HISS": 0.65, "HSE06, relaxed": 0.6}, "barrier's_range_across_methods": {"eV": 0.05, "percent_of_their_mean": 8}, "zero-point_change_eV": -0.1, "rates": {"100 °C": {"prefactor_THz": 260.0, "log10_of_the_rate_per_second": {"r²SCAN": 6.0, "HSE06": 6.3, "DD-PBE0": 6.2, "HISS": 5.6, "HSE06, relaxed": 6.3}, "range_in_decades": 0.7, "H's_rate_over_D's": 5.4}, "250 °C": {"prefactor_THz": 69.0, "log10_of_the_rate_per_second": {"r²SCAN": 7.8, "HSE06": 8.1, "DD-PBE0": 8.0, "HISS": 7.6, "HSE06, relaxed": 8.0}, "range_in_decades": 0.5, "H's_rate_over_D's": 3.2}, "400 °C": {"prefactor_THz": 36.0, "log10_of_the_rate_per_second": {"r²SCAN": 8.9, "HSE06": 9.1, "DD-PBE0": 9.0, "HISS": 8.7, "HSE06, relaxed": 9.1}, "range_in_decades": 0.4, "H's_rate_over_D's": 2.5}}}, {"hop": "the proton moves to another O", "saddles_on_the_way": 1, "H_moves_Å": [2.01], "film's_change": {"furthest_move": "Zn by 0.34 Å", "bonds_broken": "1 Zn–O"}, "saddle": {"its_unstable_mode_moves_most": "H", "hydrogen": [{"nearest_O_Å": 1.209, "next_O_Å": 1.3, "between_those_O_Å": 2.45, "nearest_O's_metals": "Zn at 2.03 Å (4 O), Zn at 2.10 Å (6 O), Sn at 2.18 Å (5 O)", "Bader_charge_e": 0.6}], "atoms_within_3.5_Å_of_the_moving_H_xyz": "H 0.00 0.00 0.00; O 0.18 -1.07 0.53; O -0.23 0.80 -1.00; Zn -0.44 -1.34 -1.46; O 2.55 0.09 -0.47; Zn 1.53 1.46 -1.59; Sn 2.18 -1.79 0.05; Zn -1.28 -1.84 1.71; O -2.46 -0.45 -1.37; Sn -2.15 1.59 -1.29; Zn -1.86 1.15 2.13; O -2.28 2.16 0.65; O 2.01 2.43 1.09; O 1.41 -2.68 -1.57", "imaginary_wavenumber_cm⁻¹": 1185}, "end": {"hydrogen_is": "a hydroxyl", "hydrogen": [{"nearest_O_Å": 0.972, "next_O_Å": 2.42, "between_those_O_Å": 2.81, "nearest_O's_metals": "Zn at 2.06 Å (4 O), Zn at 2.10 Å (5 O), Sn at 2.34 Å (5 O)", "Bader_charge_e": 0.58}]}, "end_over_the_start_eV": {"r²SCAN": 0.36, "HSE06": 0.37, "DD-PBE0": 0.38, "HISS": 0.43, "HSE06, relaxed": 0.37}, "barrier_eV": {"r²SCAN": 0.75, "HSE06": 0.77, "DD-PBE0": 0.79, "HISS": 0.88, "HSE06, relaxed": 0.75}, "barrier's_range_across_methods": {"eV": 0.13, "percent_of_their_mean": 17}, "zero-point_change_eV": -0.13, "rates": {"100 °C": {"prefactor_THz": 720.0, "log10_of_the_rate_per_second": {"r²SCAN": 4.7, "HSE06": 4.5, "DD-PBE0": 4.2, "HISS": 2.9, "HSE06, relaxed": 4.7}, "range_in_decades": 1.8, "H's_rate_over_D's": 6.5}, "250 °C": {"prefactor_THz": 150.0, "log10_of_the_rate_per_second": {"r²SCAN": 6.9, "HSE06": 6.8, "DD-PBE0": 6.6, "HISS": 5.7, "HSE06, relaxed": 7.0}, "range_in_decades": 1.3, "H's_rate_over_D's": 3.5}, "400 °C": {"prefactor_THz": 70.0, "log10_of_the_rate_per_second": {"r²SCAN": 8.2, "HSE06": 8.1, "DD-PBE0": 8.0, "HISS": 7.2, "HSE06, relaxed": 8.2}, "range_in_decades": 1.0, "H's_rate_over_D's": 2.6}}}]}, {"charge": "−1", "start": {"hydrogen_is": "H on metal", "hydrogen": [{"nearest_O_Å": 2.521, "its_metals": "Zn at 1.65 Å (3 O), Zn at 1.71 Å (3 O)", "Bader_charge_e": -0.43}]}, "search": "22 relaxations at neighbouring places, 16 NEBs and 15 saddles", "ionising": "It can give electrons to the conduction band, as it becomes a hydroxyl. In r²SCAN the lowest such way found has its top 1.45 eV over the start. That is only an upper bound, and has no rate, since the band lies well over its true edge at this k-point.", "hops": [{"hop": "from H on metal to a hydroxyl", "saddles_on_the_way": 1, "H_moves_Å": [1.63], "film's_change": {"furthest_move": "Sn by 0.35 Å", "bonds_made": "1 Sn–O"}, "saddle": {"its_unstable_mode_moves_most": "H", "hydrogen": [{"nearest_O_Å": 1.351, "next_O_Å": 2.71, "between_those_O_Å": 2.77, "nearest_O's_metals": "Zn at 1.94 Å (5 O), Zn at 2.02 Å (4 O), Sn at 2.21 Å (5 O)", "its_metals": "Zn at 1.86 Å (3 O), Zn at 2.07 Å (3 O)", "Bader_charge_e": 0.05}], "atoms_within_3.5_Å_of_the_moving_H_xyz": "H 0.00 0.00 0.00; O -0.40 -0.93 -0.90; Zn 0.68 -0.84 1.52; Zn 0.37 1.73 1.09; Zn -1.84 -1.67 0.30; O 1.86 0.27 -1.95; Sn 1.62 -1.66 -1.43; O 1.73 -2.25 0.48; Zn -2.48 1.44 0.55; Zn -1.10 -0.56 -2.67; O -2.58 -0.14 1.52; O -0.91 -2.13 1.95; O 1.36 2.68 -0.48; Zn 0.91 1.93 -2.46; O -1.37 2.69 1.65", "imaginary_wavenumber_cm⁻¹": 1361}, "end": {"hydrogen_is": "a hydroxyl", "hydrogen": [{"nearest_O_Å": 0.984, "next_O_Å": 2.48, "between_those_O_Å": 2.8, "nearest_O's_metals": "Zn at 1.96 Å (5 O), Zn at 2.04 Å (4 O), Sn at 2.46 Å (6 O)", "Bader_charge_e": 0.53}], "trapped_electrons": {"of_the_highest_filled_level": "Zn with 3 O has 18% (and gains 0.48 e), Zn with 3 O has 17% (and gains 0.47 e)", "closest_of_those_metals": "Zn–Zn at 2.56 Å, against 4.84 in the perfect film"}}, "end_over_the_start_eV": {"r²SCAN": 0.55, "HSE06": 0.59, "DD-PBE0": 0.64, "HISS": 0.99, "HSE06, relaxed": 0.59}, "barrier_eV": {"r²SCAN": 1.08, "HSE06": 1.19, "DD-PBE0": 1.23, "HISS": 1.56, "HSE06, relaxed": 1.18}, "barrier's_range_across_methods": {"eV": 0.49, "percent_of_their_mean": 39}, "repeats": [{"method": "Exact exchange with RPA correlation in our DFT code, on r²SCAN's orbitals, with a screening cutoff of 200 eV and at the same k-point and structures. The program warns of so coarse a mesh, but in one InGaZnO₄ cell a 2×2×2 one moved a level and two barriers by under 0.01 eV (about 1% of a barrier).", "barrier_eV": 1.3}], "zero-point_change_eV": -0.12, "rates": {"100 °C": {"prefactor_THz": 2600.0, "log10_of_the_rate_per_second": {"r²SCAN": 0.9, "HSE06": -0.6, "DD-PBE0": -1.3, "HISS": -5.7, "HSE06, relaxed": -0.5}, "range_in_decades": 6.6, "H's_rate_over_D's": 4.7}, "250 °C": {"prefactor_THz": 580.0, "log10_of_the_rate_per_second": {"r²SCAN": 4.4, "HSE06": 3.3, "DD-PBE0": 2.9, "HISS": -0.3, "HSE06, relaxed": 3.4}, "range_in_decades": 4.7, "H's_rate_over_D's": 2.4}, "400 °C": {"prefactor_THz": 330.0, "log10_of_the_rate_per_second": {"r²SCAN": 6.5, "HSE06": 5.6, "DD-PBE0": 5.3, "HISS": 2.8, "HSE06, relaxed": 5.7}, "range_in_decades": 3.7, "H's_rate_over_D's": 1.9}}, "notes": ["At the end, in r²SCAN, the highest filled level lies over the conduction edge or within 0.3 eV of it, so in a larger cell the band may take its electrons."]}, {"hop": "H moves among the metals", "saddles_on_the_way": 2, "H_moves_Å": [4.4], "film's_change": {"furthest_move": "Zn by 1.21 Å", "move_over_0.5_Å": "6 Zn and 2 O", "bonds_broken": "2 Sn–O and 5 Zn–O", "bonds_made": "6 Zn–O"}, "saddle": {"its_unstable_mode_moves_most": "H", "hydrogen": [{"nearest_O_Å": 2.329, "its_metals": "Zn at 1.64 Å (3 O), Sn at 2.11 Å (6 O)", "Bader_charge_e": -0.42}], "atoms_within_3.5_Å_of_the_moving_H_xyz": "H 0.00 0.00 0.00; Zn 0.16 1.59 0.37; Sn 0.36 -2.04 0.40; O 1.05 -0.87 1.89; O -0.75 -1.40 -1.76; O 0.52 1.69 -1.66; O -1.61 -1.69 0.96; Zn -0.53 0.23 -2.56; Zn 2.53 0.13 1.05; Zn -2.53 -1.45 -0.86; O 1.84 2.06 1.31; Zn -1.74 -0.36 2.53; O -1.12 2.58 1.56; Zn 2.34 1.32 -1.93; O 2.50 -2.25 0.04", "imaginary_wavenumber_cm⁻¹": 185}, "end": {"hydrogen_is": "H on metal", "hydrogen": [{"nearest_O_Å": 2.544, "its_metals": "Zn at 1.73 Å (3 O), Zn at 1.83 Å (4 O)", "Bader_charge_e": -0.43}]}, "end_over_the_start_eV": {"r²SCAN": 0.93, "HSE06": 0.85, "DD-PBE0": 0.83, "HISS": 0.67, "HSE06, relaxed": 0.85}, "barrier_eV": {"r²SCAN": 1.65, "HSE06": 1.59, "DD-PBE0": 1.58, "HISS": 1.47, "HSE06, relaxed": 1.6}, "barrier's_range_across_methods": {"eV": 0.17, "percent_of_their_mean": 11}, "zero-point_change_eV": 0.05, "rates": {"100 °C": {"prefactor_THz": 0.1, "log10_of_the_rate_per_second": {"r²SCAN": -11.2, "HSE06": -10.5, "DD-PBE0": -10.3, "HISS": -8.9, "HSE06, relaxed": -10.6}, "range_in_decades": 2.4, "H's_rate_over_D's": 1.3}, "250 °C": {"prefactor_THz": 0.12, "log10_of_the_rate_per_second": {"r²SCAN": -4.8, "HSE06": -4.3, "DD-PBE0": -4.1, "HISS": -3.1, "HSE06, relaxed": -4.3}, "range_in_decades": 1.7, "H's_rate_over_D's": 1.3}, "400 °C": {"prefactor_THz": 0.13, "log10_of_the_rate_per_second": {"r²SCAN": -1.2, "HSE06": -0.8, "DD-PBE0": -0.7, "HISS": 0.1, "HSE06, relaxed": -0.8}, "range_in_decades": 1.3, "H's_rate_over_D's": 1.2}}}]}], "note_on_the_runs": "A run of rough relaxations has up to four, with the time of all and the steps of the longest.", "run_times": ["rough r²SCAN relaxations of a search, in our DFT code, 10 runs (155 atoms): 170 to 1,201 s each on 4 vCPUs (AMD EPYC, Intel Xeon).", "rough r²SCAN bands, with their saddles and descents, in our DFT code, 45 runs (155 atoms): 246 to 3,642 s each on 4 vCPUs (AMD EPYC, Intel Xeon).", "r²SCAN saddle search and single point, in our DFT code, 6 runs (155 atoms): 207 to 688 s each on 8 vCPUs (AMD EPYC, Intel Xeon).", "single points in HSE06, DD-PBE0, HISS, with the search for lower states, in our DFT code, 10 runs (155 atoms): 35 to 70 s each on one H100.", "HSE06 saddle search and single point, in our DFT code, 5 runs (155 atoms): 27 to 39 s each on one H100.", "r²SCAN relaxation and single point, in our DFT code, 5 runs (155 atoms): 215 to 429 s each on 8 vCPUs (AMD EPYC, Intel Xeon).", "HSE06 relaxation and single point, in our DFT code, 5 runs (155 atoms): 22 to 34 s each on one H100.", "the whole cell's rough r²SCAN force constants, by finite differences, in our DFT code, 8 runs (155 atoms): 148 to 190 s each on one H100.", "single point with r²SCAN, then the RPA, in our DFT code, 4 runs (155 atoms): 74 to 80 s each on one H100.", "single points in r²SCAN, HSE06, DD-PBE0, HISS, with the search for lower states, in our DFT code, 2 runs (155 atoms): 37 s each on one H100."]}